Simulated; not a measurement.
{"formula": "V6WMn2", "space_group": "C2/m", "property": "Bader charges", "method": {"name": "r²SCAN, with Bader's analysis of the density", "program": "our DFT code", "known_error": "In our tests on over 100 crystals, our DFT code's and VASP's mean charges of an element differed by 0.01 e in the median, and by about 0.3 e at most, in perchlorates, where our DFT code's match a calculation with all the electrons."}, "notes": ["Sites are numbered by element in the order of the structure's list, and are given only where an element's atoms differ by 0.05 e or more.", "A Bader charge is not an oxidation state: in a salt it's usually smaller, and in an alloy it also counts how the atoms share the space.", "Our own script averages the atoms' charges, and gives any maximum of the density on a bond between two like atoms of a non-metal or metalloid to those atoms.", "Electrons between the atoms, as in an electride, count as an atom's unless the density has a maximum there.", "The values leave out spin–orbit coupling."], "values": {"mean_charges_e": {"V": 0.37, "W": -0.65, "Mn": -0.78}, "charges_of_unlike_sites_e": {"V1": 0.31, "V2": 0.52, "V3": 0.27}, "mean_basin_volumes_Å3": {"V": 11.6, "W": 17.8, "Mn": 13.9}}, "structure": {"cell": {"a": 9.366, "b": 2.932, "c": 8.872, "beta": 108.86}, "sites": [["V", "4i", 0.0061, 0, 0.3325], ["V", "4i", 0.3291, 0, 0.1158], ["V", "4i", 0.3311, 0, 0.4398], ["W", "2a", 0, 0, 0], ["Mn", "4i", 0.3311, 0, 0.7746]], "relaxed_in": "r²SCAN", "starting_structure": "a calculated one from the Alexandria database"}, "ground_state": {"method": "r²SCAN", "program": "our DFT code", "energy_above_hull_meV_per_atom": 63, "magnetic_order": "none"}, "run_times": {"this_property": ["Our DFT code, r²SCAN single point with Bader charges (9 atoms, 864 k-points): 23 s on 16 vCPUs (AMD EPYC)."]}}